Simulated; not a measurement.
{"series": "Mo in silicides, on a metal's site", "what_changes": "the host", "about": "These values are gathered from the members' own records, and the series may have further members that aren't given here. A pair of members is compared in the methods that have both. The methods disagree on it if two put it in opposite orders, each by more than any stated margin, and it's otherwise too close to tell if one is within that margin. Signs are counted likewise. A percentage is null where the mean size is within the margin. Agreement between methods doesn't show that they're right.", "quantities": [{"quantity": "the solution energy from the guest's element, with the replaced atom going to its own pure element, in eV", "methods_and_checks": [{"for": ["C49 TiSi₂ (Ti site)", "TiSi (Ti site)", "TiSi₂ (Ti site)", "Ti₅Si₃ (Ti site)", "CoSi₂ (Co site)", "NiSi (Ni site)", "NiSi₂ (Ni site)", "Ni₂Si (Ni site)", "Ni₃Si (Ni site)", "ZrSi₂ (Zr site)", "NbSi₂ (Nb site)", "CsCl-type RuSi (Ru site)", "RhSi (Rh site)", "Pd₂Si (Pd site)", "TaSi₂ (Ta site)", "WSi₂ (W site)", "IrSi (Ir site)"], "about": "Calculated in the DFT code at 0 K, at r²SCAN's structures, which began from a learned potential's search. The other methods are single points. These solution energies haven't been checked against measurements."}, {"for": ["VSi₂ (V site)", "CoSi (Co site)"], "about": "The other methods are single points. These solution energies haven't been checked against measurements."}], "members": [{"member": "C49 TiSi₂ (Ti site)", "r²SCAN": 1.33, "PBEsol": 1.29, "RPBE": 1.22, "optB86b-vdW": 1.31}, {"member": "TiSi (Ti site)", "r²SCAN": 1.06, "PBEsol": 1.02, "RPBE": 0.99, "optB86b-vdW": 1.06}, {"member": "TiSi₂ (Ti site)", "r²SCAN": 0.13, "PBEsol": 0.13, "RPBE": 0.12, "optB86b-vdW": 0.19}, {"member": "Ti₅Si₃ (Ti site)", "r²SCAN": 0.14, "PBEsol": 0.15, "RPBE": 0.14, "optB86b-vdW": 0.21}, {"member": "VSi₂ (V site)"}, {"member": "CoSi (Co site)"}, {"member": "CoSi₂ (Co site)", "r²SCAN": 2.62, "PBEsol": 2.89, "RPBE": 2.52, "optB86b-vdW": 2.73}, {"member": "NiSi (Ni site)", "r²SCAN": 1.51, "PBEsol": 1.62, "RPBE": 1.3, "optB86b-vdW": 1.45}, {"member": "NiSi₂ (Ni site)", "r²SCAN": 1.57, "PBEsol": 1.67, "RPBE": 1.6, "optB86b-vdW": 1.64}, {"member": "Ni₂Si (Ni site)", "r²SCAN": 1.01, "PBEsol": 1.1, "RPBE": 0.83, "optB86b-vdW": 0.93}, {"member": "Ni₃Si (Ni site)", "r²SCAN": 1.71, "PBEsol": 1.71, "RPBE": 1.48, "optB86b-vdW": 1.6}, {"member": "ZrSi₂ (Zr site)", "r²SCAN": 2.34, "PBEsol": 2.18, "RPBE": 2.13, "optB86b-vdW": 2.24}, {"member": "NbSi₂ (Nb site)", "r²SCAN": 0.42, "PBEsol": 0.36, "RPBE": 0.38, "optB86b-vdW": 0.4}, {"member": "CsCl-type RuSi (Ru site)", "note": "Its own record lists a doubt.", "r²SCAN": 0.77, "PBEsol": 0.68, "RPBE": 0.69, "optB86b-vdW": 0.64}, {"member": "RhSi (Rh site)", "r²SCAN": 1.99, "PBEsol": 1.92, "RPBE": 1.84, "optB86b-vdW": 1.87}, {"member": "Pd₂Si (Pd site)", "r²SCAN": 1.74, "PBEsol": 1.83, "RPBE": 1.67, "optB86b-vdW": 1.75}, {"member": "TaSi₂ (Ta site)", "r²SCAN": 0.22, "PBEsol": 0.17, "RPBE": 0.17, "optB86b-vdW": 0.2}, {"member": "WSi₂ (W site)", "note": "Its own record lists a doubt.", "r²SCAN": -0.49, "PBEsol": -0.48, "RPBE": -0.48, "optB86b-vdW": -0.47}, {"member": "IrSi (Ir site)", "r²SCAN": 1.44, "PBEsol": 1.37, "RPBE": 1.32, "optB86b-vdW": 1.31}]}, {"quantity": "the migration barrier of the guest and a vacancy as a pair, along the easiest direction, in eV"}, {"quantity": "the activation energy at a fixed concentration of vacancies, in eV"}, {"quantity": "the binding energy of the lowest pair of the guest and a vacancy, positive where they attract, in eV"}]}